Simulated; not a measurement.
{"formula": "NdTb3S6", "space_group": "P2_1/m", "property": "relaxed structure and formation energy", "method": {"name": "r²SCAN", "program": "our DFT code", "known_error": "On compounds of trivalent lanthanides with 4f in the core in our tests, it missed measured volumes by 1.5% and five formation enthalpies by 0.1 eV per atom on average. Its competing phases and elements may have used any of our builds. Put on one zero, their energies agreed within 0.13 meV per atom in nine of ten, but about one magnetic run in fifty ended in another state."}, "notes": ["A learned potential took the relaxation's first steps, and DFT finished it. No distortion of lower symmetry was looked for, except any that an order of spins or orbitals brings, so the crystal may be unstable against one.", "The hull is built from a list of measured and predicted phases of these elements, in the same method. Most of those were relaxed by a learned potential and then loosely by DFT, which in a few left the potential's cell as it was.", "A label such as Tb1 counts that element's sites, in the structure's order.", "The formation energy is relative to double hcp Nd, hcp Tb (taken without spin, though weak 5d moments would lower that metal by about 20 meV per atom in r²SCAN with 4f frozen) and orthorhombic S₈.", "Our list of phases has no other structure of this formula, so none was compared.", "Nd and Tb are calculated as trivalent, with their 4f electrons held in the core, so those moments and levels are left out. Their PAW files are pslibrary's, regenerated with an added f projector that was set by agreement with VASP.", "Holding 4f in the core leaves false steps in formation energy from one lanthanide to the next. The energy above the hull mostly cancels these steps. A frozen 4f shell overstates the lanthanides' contraction. In our r²SCAN tests against measured cells, insulators' volumes were typically 2% too large with Pr or Nd and 1 to 2% too small with Dy to Tm, against 0.5% too large with Y, La or Lu.", "The gap in r²SCAN is typically 20 to 30% too narrow, by our tests."], "values": {"formation_energy_eV_per_atom": -2.416, "energy_above_hull_meV_per_atom": 0, "band_gap_eV": 1.34, "gap_is_direct": true, "least_direct_gap_eV": 1.34, "density_g_per_cm3": 5.64, "volume_Å3_per_atom": 23.96, "magnetic_order_without_4f_moments": "none", "dimensions_of_bonding": 3, "is_polar": false, "nearest_neighbours_Å": {"Tb–S": 2.67, "Nd–S": 2.9}, "neighbours": {"Nd": "8 S at 2.90 to 3.06 Å", "Tb1 and Tb2": "6 S at 2.67 to 2.81 Å [TbS₆ octahedron, angles 82 to 99°]", "Tb3": "7 S at 2.71 to 2.94 Å", "S1": "3 Nd (2 at 2.90 and 1 at 2.96 Å) and 2 Tb at 2.94 Å", "S2 and S3": "4 Tb at 2.68 to 2.90 Å", "S4": "3 Tb (2 at 2.79 and 1 at 2.88 Å) and 2 Nd at 3.04 Å", "S5": "3 Tb (2 at 2.67 and 1 at 2.72 Å) and 1 Nd at 2.97 Å", "S6": "3 Tb (1 at 2.74 and 2 at 2.81 Å) and 2 Nd at 3.06 Å"}, "shortest_distances_of_other_pairs_Å": {"Nd–Tb": 3.96}, "lowest_mixture_of_other_formulas": [{"formula": "Tb2S3", "space_group": "Pnma", "share_of_atoms": 0.5, "formation_energy_eV_per_atom": -2.41, "structure_is_from": "the Materials Project"}, {"formula": "NdTbS3", "space_group": "Pnma", "share_of_atoms": 0.5, "formation_energy_eV_per_atom": -2.412, "structure_is_from": "Alexandria"}], "energy_above_that_mixture_meV_per_atom": -5}, "structure": {"cell": {"a": 11.104, "b": 4, "c": 11.389, "beta": 108.65}, "sites": [["Nd", "2e", 0.048, 0.25, 0.1934], ["Tb", "2e", 0.1615, 0.25, 0.5859], ["Tb", "2e", 0.4388, 0.25, 0.332], ["Tb", "2e", 0.6808, 0.25, 0.0028], ["S", "2e", 0.1162, 0.25, 0.9628], ["S", "2e", 0.3961, 0.25, 0.56], ["S", "2e", 0.4777, 0.25, 0.1116], ["S", "2e", 0.7379, 0.25, 0.7735], ["S", "2e", 0.8052, 0.25, 0.2513], ["S", "2e", 0.9179, 0.25, 0.5953]], "relaxed_in": "r²SCAN", "before_relaxation": {"source": "a calculated one from the Alexandria database", "space_group": "P2_1/m", "cell": {"a": 11.123, "b": 4.011, "c": 11.408, "beta": 108.6}, "sites": [["Nd", "2e", 0.0474, 0.25, 0.1929], ["Tb", "2e", 0.161, 0.25, 0.5858], ["Tb", "2e", 0.4381, 0.25, 0.332], ["Tb", "2e", 0.6807, 0.25, 0.0026], ["S", "2e", 0.1161, 0.25, 0.9629], ["S", "2e", 0.3967, 0.25, 0.5607], ["S", "2e", 0.4777, 0.25, 0.1115], ["S", "2e", 0.7388, 0.25, 0.7738], ["S", "2e", 0.8056, 0.25, 0.2511], ["S", "2e", 0.9175, 0.25, 0.5957]]}}, "notes_on_the_results": {"notes": ["Through its 8 S, Nd shares faces with 2 Nd and 1 Tb, edges with 2 Nd and 6 Tb, and corners with 6 Tb. Through its 6 S, Tb1 shares edges with 3 Nd and 4 Tb, and corners with 2 Nd and 5 Tb (Tb–S–Tb 119 to 129°). Through its 6 S, Tb2 shares edges with 1 Nd and 6 Tb, and corners with 2 Nd and 4 Tb (Tb–S–Tb 119 to 141°). Through its 7 S, Tb3 shares a face with 1 Nd, edges with 2 Nd and 6 Tb, and corners with 2 Nd and 3 Tb.", "The relaxed crystal is itself among the listed phases, one built by analogy with a form of NdY₃S₆.", "No moments survive from a start with parallel spins.", "The band gap is direct, at Γ."]}, "run_times": {"relaxation_and_ground_state": ["The learned potential PET-OMat, first guess at the structure, which DFT may not use (20 atoms): 10 s on 4 vCPUs (AMD EPYC).", "Our DFT code, r²SCAN single point (20 atoms, 20 k-points, spin-polarised): 43 s on 4 vCPUs (Intel Xeon).", "Our DFT code, r²SCAN single point (20 atoms, 84 k-points): 6 s on 16 vCPUs (AMD EPYC).", "Our DFT code, r²SCAN relaxation (20 atoms, 20 k-points, 6 steps): 13 s on 16 vCPUs (Intel Xeon).", "Our DFT code, r²SCAN single point with band energies (20 atoms, 20 k-points, bands at 57 k-points): 18 s on 16 vCPUs (Intel Xeon).", "Our DFT code, r²SCAN single point with band energies (20 atoms, 20 k-points, bands at 5 k-points): 36 s on 4 vCPUs (Intel Xeon).", "Together these used 16 vCPU-minutes."]}}